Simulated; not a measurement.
{"formula": "HgGa4As4S", "space_group": "R3m", "property": "lattice thermal conductivity", "of": {"temperature_K": 300}, "method": {"name": "the phonons' Boltzmann equation with three-phonon, four-phonon and isotope scattering, and wave-like tunnelling between branches, on forces from r²SCAN", "program": "The DFT code, phono3py 4.13 and FourPhonon 1.3, with our own scripts for the force constants", "known_error": "In our test of r²SCAN near 300 K on 44 crystals that are bonded in three dimensions, it lay typically 13% above single crystals' measured values and 50% above polycrystals', and one in ten was off by a factor of 2."}, "notes": ["The crystal is taken as perfectly ordered, and any mixing of its elements on one kind of site, as in a solid solution, would usually lower the conductivity, and greatly if their masses differ widely.", "The conductivity is a mean over directions, for the perfect lattice as it is at 0 K, whether or not that survives to this temperature.", "The force constants were fitted to the forces in 142 randomly displaced supercells, with Born charges found by perturbation theory with r²SCAN.", "The strongest bonds set the cubic forces' share, which says little of a loosely held atom.", "The carriers' medians are weighted by the heat that each mode carries, and that of the free path needn't be the product of the other two. These medians follow whichever modes still carry the heat, so more scattering can raise them.", "The carriers' speed along a direction is only its part that way, and the figures that name no direction are of the mean.", "Branches are counted from the lowest at each wavevector.", "The phonons' mesh has 867 wavevectors, and a listed mode's share of the heat is that of all its equivalent wavevectors together. The modes nearest Γ also stand for the longer waves that the mesh misses, so their shares, and those of the lowest frequencies, depend on the mesh. The four-phonon rates are sampled at random, so the lifetime and share of a mode that is scattered mostly that way can be far off.", "Tunnelling between branches is in the conductivity, and is left out of the shares of the heat and of the medians.", "The grains' walls are taken to scatter every phonon. The values by axis within one grain have the bulk crystal's tunnelling.", "Wavevectors q are in the reciprocal axes of the conventional cell.", "The values leave out spin–orbit coupling."], "caution": "The crystal's structure or ground state is in some doubt; see the notes after the results.", "values": {"conductivity_W_per_m_K": 6.1, "conductivity_by_axis_W_per_m_K": {"a": 8.2, "b": 8.2, "c": 1.9}, "isotopically_pure_conductivity_W_per_m_K": 6.2, "conductivity_in_100_nm_grains_W_per_m_K": 4.5, "conductivity_by_axis_within_one_100_nm_grain_W_per_m_K": {"a": 6.2, "b": 6.2, "c": 1.1}, "frequency_below_which_heat_is_carried_in_100_nm_grains_cm-1": {"50%": 81, "90%": 152}, "percent_of_heat_by_the_lowest_three_branches_in_100_nm_grains": 8, "lattice_thermal_diffusivity_mm2_per_s": 3.7, "isochoric_heat_capacity_MJ_per_m3_K": 1.66, "heat_carriers": {"median_free_path_nm": 27, "median_speed_km_per_s": 2.1, "median_lifetime_ps": 14, "percent_of_heat_capacity_that_carries_half_the_heat": 4.4}, "heat_carriers_along_the_best_direction": {"median_speed_km_per_s": 1.7, "median_lifetime_ps": 13, "percent_of_heat_capacity_that_carries_half_the_heat": 3.1}, "heat_carriers_along_the_worst_direction": {"median_speed_km_per_s": 1.5, "median_lifetime_ps": 25, "percent_of_heat_capacity_that_carries_half_the_heat": 0.19}, "frequency_below_which_heat_is_carried_cm-1": {"50%": 78, "90%": 137}, "percent_of_heat_by_frequency_cm-1": {"0 to 20": 6, "20 to 40": 11, "40 to 60": 13, "60 to 80": 24, "80 to 100": 21, "100 to 120": 11, "120 to 140": 5, "140 to 160": 3, "160 to 180": 2, "180 to 200": 1, "over 200": 4}, "percent_of_heat_by_branch": {"1": 5, "2": 4, "3": 4, "4": 10, "5": 11, "6": 7, "7 to 30": 59}, "modes_that_carry_the_most_heat": [{"branch": 1, "at": "q = (1/17, 0, 0)", "equivalent_wavevectors": 6, "frequency_cm-1": 13, "speed_km_per_s": 2.5, "lifetime_ps": 150, "percent_of_heat": 3.0}, {"branch": 2, "at": "q = (1/17, 0, 0)", "equivalent_wavevectors": 6, "frequency_cm-1": 14, "speed_km_per_s": 2.2, "lifetime_ps": 90, "percent_of_heat": 1.4}, {"branch": 5, "at": "q = (0, 0, 1)", "equivalent_wavevectors": 2, "frequency_cm-1": 34, "speed_km_per_s": 4.8, "lifetime_ps": 38, "percent_of_heat": 1.4}, {"branch": 5, "at": "q = (1/17, 0, 1)", "equivalent_wavevectors": 6, "frequency_cm-1": 39, "speed_km_per_s": 4.0, "lifetime_ps": 25, "percent_of_heat": 1.4}, {"branch": 7, "at": "q = (1/17, 1/17, 1)", "equivalent_wavevectors": 12, "frequency_cm-1": 57, "speed_km_per_s": 3.8, "lifetime_ps": 17, "percent_of_heat": 1.3}, {"branch": 2, "at": "q = (2/17, 0, 0)", "equivalent_wavevectors": 6, "frequency_cm-1": 26, "speed_km_per_s": 2.4, "lifetime_ps": 73, "percent_of_heat": 1.1}, {"branch": 6, "at": "q = (2/17, 0, 0)", "equivalent_wavevectors": 6, "frequency_cm-1": 58, "speed_km_per_s": 4.2, "lifetime_ps": 25, "percent_of_heat": 1.1}, {"branch": 9, "at": "q = (2/17, 1/17, 1)", "equivalent_wavevectors": 12, "frequency_cm-1": 75, "speed_km_per_s": 3.4, "lifetime_ps": 18, "percent_of_heat": 0.9}], "heat_capacity_weighted_anharmonic_linewidth_percent_of_frequency": 1.4, "cubic_forces_at_classical_thermal_displacements_percent_of_harmonic": 17, "four_phonon_percent_of_heat_carrying_phonons_scattering": 17, "tunnelling_percent_of_conductivity": 2}, "structure": {"cell": {"a": 4.024, "c": 49.834}, "sites": [["Hg", "3a", 0, 0, 0], ["Ga", "3a", 0, 0, 0.1982], ["Ga", "3a", 0, 0, 0.4004], ["Ga", "3a", 0, 0, 0.5968], ["Ga", "3a", 0, 0, 0.7993], ["As", "3a", 0, 0, 0.0511], ["As", "3a", 0, 0, 0.2475], ["As", "3a", 0, 0, 0.4497], ["As", "3a", 0, 0, 0.8486], ["S", "3a", 0, 0, 0.6426]], "relaxed_in": "r²SCAN", "starting_structure": "a calculated one, made by putting other elements into a structure from the Materials Project or the Crystallography Open Database and relaxing it with the learned potential PET-OMat"}, "ground_state": {"method": "r²SCAN", "program": "dft", "energy_above_hull_meV_per_atom": 13, "magnetic_order": "none"}, "notes_on_the_results": {"notes": ["The conductivity would be 27% higher without four-phonon scattering, and 3% lower in the relaxation-time approximation.", "Our own correction for the longest sound waves, which phono3py's mesh samples poorly, gives 5% of the conductivity.", "By the fitted force constants, the lowest optical mode at Γ is 26 cm⁻¹, moving the atoms mostly perpendicular to c, with 68% of its kinetic energy on Hg, 15% on As and 14% on Ga; and the lowest mode of the waves that double the cell, at q = (0, 0, 3/2), is 19 cm⁻¹, moving the atoms mostly perpendicular to c, with 78% of its kinetic energy on Hg. Under 40 cm⁻¹ the fit can be off by tens of cm⁻¹, and can hide a weak instability.", "A separate calculation of its harmonic spectrum, by frozen waves, found no imaginary mode at its own wavevectors.", "The remaining notes are on the crystal's structure and ground state.", "Without spin–orbit coupling, a narrow gap in r²SCAN of a compound of Sb, Te, Hg or Tl can be too wide as well as too narrow."]}, "run_times": {"this_property": ["Drawing of randomly displaced supercells: 2 s on 4 vCPUs (AMD EPYC).", "r²SCAN single point, 146 runs: from 10 s (30 atoms, 8 k-points) to 2.8 min (30 atoms, 32 k-points) on 4 vCPUs, summing to 87 min.", "r²SCAN DFPT permittivity and Born charges with their ground state (10 atoms, 196 k-points, further k-points of its own for the field's response): 4.5 min on 4 vCPUs (Intel Xeon 6975P-C).", "phono3py and FourPhonon, phonon Boltzmann transport with three-phonon scattering and randomly sampled four-phonon processes, after a fit of force constants to given forces (10 atoms, 867 three-phonon q-points): 2.5 min on 16 vCPUs (Intel Xeon).", "Together these used 6.8 vCPU-hours."]}}